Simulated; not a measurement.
{"formula": "CdSiP2", "space_group": "I-42d", "property": "the optical frequencies, with the atoms that move in each", "method": {"name": "lattice dynamics at Γ, starting from the crystal as relaxed in B3LYP", "program": "our DFT code", "run_in": "B3LYP", "as_run": ["Our DFT code calculated the vibrations at Γ by perturbation theory in B3LYP, for the relaxed crystal. The force constants come from a coarser k-mesh than usual, and are corrected by the change that r²SCAN shows between the two."], "in_general": "The harmonic frequencies at the zone centre of the primitive cell are calculated in the ground state's own method and magnetic order, for a metal or an insulator. They leave out the longitudinal shift, anharmonicity and the rest of the zone, so they can't show that a crystal is stable. Against 15 or more crystals' measurements, r²SCAN's and HSE06's highest frequency was typically 2 or 3% off, more if soft. Our DFT code gives the force constants, or VASP the forces on displaced atoms, from which our own scripts take them. The scripts impose the crystal's symmetry and the acoustic sum rule, and find the modes."}, "notes": ["Our DFT code calculated the vibrations at Γ by perturbation theory in B3LYP, for the relaxed crystal. The force constants come from a coarser k-mesh than usual, and are corrected by the change that r²SCAN shows between the two."], "structure": {"cell": {"a": 5.759, "c": 10.64}, "sites": [["Cd", "4a", 0, 0, 0], ["Si", "4b", 0, 0, 0.5], ["P", "8d", 0.2976, 0.25, 0.125]], "relaxed_in": "B3LYP", "starting_structure": "a calculated one from the Open Quantum Materials Database"}, "values": {"lowest_optical_vibration_at_Γ_in_cm⁻¹": 75, "highest_vibration_at_Γ_without_the_longitudinal_shift_in_cm⁻¹": 462}, "notes_on_the_results": {"notes": ["Optical vibrations at Γ in cm⁻¹, each with the element that has the largest share of its kinetic energy: 75 (×2, 85% Cd), 90 (94% Cd), 112 (39% Cd), 153 (×2, 39% Cd), 252 (×2, 52% P), 274 (×2, 88% P), 293 (100% P), 297 (85% P), 313 (100% P), 317 (64% P), 367 (100% P), 425 (67% Si), 428 (×2, 60% Si), 459 (55% P), 462 (×2, 56% Si). In a polar crystal these are the transverse frequencies.", "Each element's frequency in cm⁻¹, if one of its atoms moved in every primitive cell, all in step, with the other atoms held, as a root mean square over sites and directions: Cd 115, Si 361 and P 314. The root mean square of all the frequencies at Γ, with the three acoustic ones as zero, is 292 cm⁻¹."]}, "run_times": {"this_calculation": ["Our DFT code, B3LYP DFPT Γ-point phonons with their ground state (8 atoms, 32 k-points): 8.4 min on 16 vCPUs (Intel Xeon).", "Our DFT code, r²SCAN DFPT Γ-point phonons with their ground state (8 atoms, 32 k-points): 99 s on 4 vCPUs (Intel Xeon).", "Our DFT code, r²SCAN DFPT Γ-point phonons with their ground state (8 atoms, 5×5×5 k-mesh): 65 s on 16 vCPUs (AMD EPYC).", "Together these used 2.6 vCPU-hours."]}}